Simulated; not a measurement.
{"formula": "SrGd2O4", "space_group": "Pnma", "property": "Raman spectrum", "method": {"name": "harmonic modes at Γ, from force constants by displacements in r²SCAN, and Raman tensors by perturbation theory in PBEsol, with Placzek's formula for a powder's areas at 532 nm and 300 K, off resonance", "program": "The DFT code, with our own scripts for the modes, their symmetries and their areas", "known_error": "In our tests on 11 magnets with a gap, ten of them with a U, half of 62 measured Raman lines were met within 1.2%, and nine in ten within 3.8%."}, "notes": ["Strongest means of largest area. Widths aren't calculated, and a narrow line may stand taller.", "At third order the DFT code takes a magnet only in a GGA without a U, whose gap is usually far too narrow, and the response may then be several times too large. So the lines' areas, the permittivity and any longitudinal frequency are unsettled, and nothing that rests on them counts as a value.", "Scattering by magnons is left out.", "The remaining notes are on the crystal's structure and ground state.", "The gap in r²SCAN is typically 20 to 30% too narrow, by our tests.", "r²SCAN can choose the wrong magnetic order, or give one to a crystal that really has none."], "caution": "Some of these results are doubtful; see the notes after them.", "values": {"lines_allowed_by_symmetry": 42, "strongest_line_cm-1": null, "strongest_line_percent_of_area": null, "strongest_line_efficiency_1e-9_per_cm_per_sr": null, "total_efficiency_1e-9_per_cm_per_sr": null, "lines": [{"frequency_cm-1": 59, "symmetry": "Ag", "area_percent_of_strongest": null, "kinetic_energy_and_motion": "Gd 79%"}, {"frequency_cm-1": 70, "symmetry": "B1g", "area_percent_of_strongest": null, "kinetic_energy_and_motion": "Sr 71%, Gd 27%"}, {"frequency_cm-1": 77, "symmetry": "B1g", "area_percent_of_strongest": null, "kinetic_energy_and_motion": "Gd 90%"}, {"frequency_cm-1": 80, "symmetry": "B3g", "area_percent_of_strongest": null, "kinetic_energy_and_motion": "Sr 66%, Gd 32%"}, {"frequency_cm-1": 85, "symmetry": "B3g", "area_percent_of_strongest": null, "kinetic_energy_and_motion": "Gd 66%, Sr 32%"}, {"frequency_cm-1": 87, "symmetry": "B2g", "area_percent_of_strongest": null, "kinetic_energy_and_motion": "Gd 67%, Sr 30%"}, {"frequency_cm-1": 97, "symmetry": "B3g", "area_percent_of_strongest": null, "kinetic_energy_and_motion": "Gd 95%"}, {"frequency_cm-1": 99, "symmetry": "Ag", "area_percent_of_strongest": null, "kinetic_energy_and_motion": "Sr 73%, Gd 17%"}, {"frequency_cm-1": 107, "symmetry": "B1g", "area_percent_of_strongest": null, "kinetic_energy_and_motion": "Gd 75%, Sr 23%"}, {"frequency_cm-1": 109, "symmetry": "B2g", "area_percent_of_strongest": null, "kinetic_energy_and_motion": "Gd 80%, Sr 16%"}, {"frequency_cm-1": 118, "symmetry": "Ag", "area_percent_of_strongest": null, "kinetic_energy_and_motion": "Sr 60%, Gd 34%"}, {"frequency_cm-1": 136, "symmetry": "B2g", "area_percent_of_strongest": null, "kinetic_energy_and_motion": "Sr 49%, O 36%"}, {"frequency_cm-1": 140, "symmetry": "Ag", "area_percent_of_strongest": null, "kinetic_energy_and_motion": "Gd 63%, O 36%"}, {"frequency_cm-1": 156, "symmetry": "Ag", "area_percent_of_strongest": null, "kinetic_energy_and_motion": "Gd 89%"}, {"frequency_cm-1": 158, "symmetry": "B2g", "area_percent_of_strongest": null, "kinetic_energy_and_motion": "Gd 64%, O 33%"}, {"frequency_cm-1": 173, "symmetry": "B2g", "area_percent_of_strongest": null, "kinetic_energy_and_motion": "Sr 58%, Gd 32%"}, {"frequency_cm-1": 184, "symmetry": "B2g", "area_percent_of_strongest": null, "kinetic_energy_and_motion": "Gd 54%, O 26%, Sr 20%"}, {"frequency_cm-1": 189, "symmetry": "B2g", "area_percent_of_strongest": null, "kinetic_energy_and_motion": "Gd 65%, Sr 19%, O 16%"}, {"frequency_cm-1": 190, "symmetry": "Ag", "area_percent_of_strongest": null, "kinetic_energy_and_motion": "Gd 41%, O 35%, Sr 24%"}, {"frequency_cm-1": 225, "symmetry": "Ag", "area_percent_of_strongest": null, "kinetic_energy_and_motion": "Gd 43%, O 35%, Sr 22%"}, {"frequency_cm-1": 263, "symmetry": "B1g", "area_percent_of_strongest": null, "kinetic_energy_and_motion": "O 96%; stretches Gd–O"}, {"frequency_cm-1": 272, "symmetry": "B3g", "area_percent_of_strongest": null, "kinetic_energy_and_motion": "O 98%; stretches Gd–O"}, {"frequency_cm-1": 274, "symmetry": "Ag", "area_percent_of_strongest": null, "kinetic_energy_and_motion": "O 71%, Gd 22%"}, {"frequency_cm-1": 284, "symmetry": "B3g", "area_percent_of_strongest": null, "kinetic_energy_and_motion": "O 99%; stretches Gd–O"}, {"frequency_cm-1": 289, "symmetry": "B1g", "area_percent_of_strongest": null, "kinetic_energy_and_motion": "O 99%; stretches Gd–O"}, {"frequency_cm-1": 290, "symmetry": "B2g", "area_percent_of_strongest": null, "kinetic_energy_and_motion": "O 94%; stretches Gd–O"}, {"frequency_cm-1": 311, "symmetry": "Ag", "area_percent_of_strongest": null, "kinetic_energy_and_motion": "O 96%; stretches Gd–O"}, {"frequency_cm-1": 329, "symmetry": "B2g", "area_percent_of_strongest": null, "kinetic_energy_and_motion": "O 98%; stretches Gd–O"}, {"frequency_cm-1": 340, "symmetry": "B3g", "area_percent_of_strongest": null, "kinetic_energy_and_motion": "O 100%; stretches Gd–O"}, {"frequency_cm-1": 342, "symmetry": "B1g", "area_percent_of_strongest": null, "kinetic_energy_and_motion": "O 100%; stretches Gd–O"}, {"frequency_cm-1": 361, "symmetry": "Ag", "area_percent_of_strongest": null, "kinetic_energy_and_motion": "O 95%"}, {"frequency_cm-1": 364, "symmetry": "B2g", "area_percent_of_strongest": null, "kinetic_energy_and_motion": "O 95%"}, {"frequency_cm-1": 389, "symmetry": "Ag", "area_percent_of_strongest": null, "kinetic_energy_and_motion": "O 98%; stretches Gd–O"}, {"frequency_cm-1": 404, "symmetry": "Ag", "area_percent_of_strongest": null, "kinetic_energy_and_motion": "O 99%; stretches Gd–O"}, {"frequency_cm-1": 408, "symmetry": "B3g", "area_percent_of_strongest": null, "kinetic_energy_and_motion": "O 97%; stretches Gd–O"}, {"frequency_cm-1": 409, "symmetry": "B1g", "area_percent_of_strongest": null, "kinetic_energy_and_motion": "O 97%; stretches Gd–O"}, {"frequency_cm-1": 410, "symmetry": "B2g", "area_percent_of_strongest": null, "kinetic_energy_and_motion": "O 98%; stretches Gd–O"}, {"frequency_cm-1": 457, "symmetry": "Ag", "area_percent_of_strongest": null, "kinetic_energy_and_motion": "O 100%; stretches Gd–O"}, {"frequency_cm-1": 459, "symmetry": "B2g", "area_percent_of_strongest": null, "kinetic_energy_and_motion": "O 94%"}, {"frequency_cm-1": 536, "symmetry": "B2g", "area_percent_of_strongest": null, "kinetic_energy_and_motion": "O 95%; stretches Gd–O"}, {"frequency_cm-1": 589, "symmetry": "Ag", "area_percent_of_strongest": null, "kinetic_energy_and_motion": "O 98%; stretches Gd–O"}, {"frequency_cm-1": 601, "symmetry": "B2g", "area_percent_of_strongest": null, "kinetic_energy_and_motion": "O 96%; stretches Gd–O"}], "optical_modes_by_where_symmetry_allows_them": {"Raman": "14Ag + 7B1g + 14B2g + 7B3g", "infrared": "13B1u + 6B2u + 13B3u", "neither Raman nor infrared": "7Au"}, "mean_electronic_permittivity_in_PBEsol": null}, "structure": {"cell": {"a": 10.13, "b": 3.47, "c": 12.055}, "sites": [["Sr", "4c", 0.2507, 0.25, 0.1487], ["Gd", "4c", 0.4177, 0.25, 0.3888], ["Gd", "4c", 0.4255, 0.25, 0.8876], ["O", "4c", 0.0094, 0.25, 0.284], ["O", "4c", 0.1302, 0.25, 0.5185], ["O", "4c", 0.2145, 0.25, 0.8195], ["O", "4c", 0.4274, 0.25, 0.5793]], "relaxed_in": "r²SCAN", "starting_structure": "a measured one from the Crystallography Open Database"}, "ground_state": {"method": "r²SCAN", "program": "dft", "energy_above_hull_meV_per_atom": 0, "magnetic_order": "antiferromagnetic"}, "notes_on_the_results": {"notes": ["By the unsettled areas, the line of largest area, at 408 cm⁻¹ and of symmetry B3g, has an efficiency of 57.9 × 10⁻⁹ per cm and steradian, and 12% of the area of all the lines. Together, they have 484 in the same unit.", "The line at 59 cm⁻¹ is 96% as strong as the strongest, so a small error could make them change places.", "A spectrum might not resolve the strongest and the lines at 408.9 and 409.6 cm⁻¹. As one line, they would have an efficiency of 76.6 × 10⁻⁹ per cm and steradian, but only vibrations that symmetry makes equal count as one line here.", "A separate calculation of its harmonic spectrum, by frozen waves, found no imaginary mode at its own wavevectors."]}, "run_times": {"this_property": ["r²SCAN finite-difference Γ-point phonons with their ground state (28 atoms, 24 k-points, spin-polarised): 34 min on 16 vCPUs (AMD EPYC).", "PBEsol single point (28 atoms, 24 k-points, spin-polarised): 34 s on 4 vCPUs (AMD EPYC).", "PBEsol single point (28 atoms, 108 k-points, spin-polarised): 36 s on 16 vCPUs (AMD EPYC).", "PBEsol DFPT Raman tensors and χ⁽²⁾ with their ground state (28 atoms, 20 k-points, 160-point k-mesh for the field's response in a reduced basis, spin-polarised): 51 min on 16 vCPUs (AMD EPYC).", "PBEsol single point with band energies, 3 runs (28 atoms, 108 k-points, spin-polarised): from 41 s (bands at 8 k-points) to 76 s (bands at 53 k-points) on 16 vCPUs (AMD EPYC), summing to 2.7 min.", "Together these used 24 vCPU-hours."]}}